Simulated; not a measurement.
{"formula": "SrYF5", "space_group": "C2/c", "property": "point defect", "of": {"defect": "Li on Sr's site"}, "method": {"name": "HSE06 supercell at one k-point, with the atoms held where r²SCAN left them after a search in PBEsol, and corrected for its size", "program": "VASP 6.6.1, with our DFT code for the band gap and the permittivities, and pydefect 0.10.1 for the correction", "known_error": "Only two deep acceptors' levels were checked, which were 0.06 and 0.13 eV deeper than measured; it binds localised holes less deeply than our study in r²SCAN, by up to 2 eV in the widest gaps."}, "notes": ["Charges from +1 to −1 were calculated, in a supercell of 56 atoms whose images lie 9.8 Å apart. There, at one mean-value k-point, away from Γ, VASP relaxed ten defect structures with PBEsol, and then, with r²SCAN, the best at each charge that the defect held. A relaxation stops, often at its first step in the second functional, once it is predicted to gain under 4 meV more in the first or 8 meV in the second, and that gain is counted. One that runs out of steps may have up to 50 meV left. The size correction (after Kumagai and Oba) uses a static permittivity of 8 to 32 by axis.", "Only the nearest neighbours are listed, so longer bonds may be left out.", "The remaining notes are on the crystal's structure and ground state.", "The gap of a halide in r²SCAN is typically 25 to 35% too narrow, by our tests."], "caution": "Some of these results are doubtful; see the notes after them.", "values": {"host_band_gap_eV": 9.48, "stable_charges": [0, -1], "further_charges_may_be_stable": true, "transition_levels": [{"charges": "0/-1", "above_valence_band_eV": 0.98, "below_conduction_band_eV": 8.51}]}, "structure": {"cell": {"a": 4.289, "b": 15.66, "c": 5.673, "beta": 93.2}, "sites": [["Sr", "4e", 0, 0.1766, 0.25], ["Y", "4e", 0, 0.4239, 0.25], ["F", "4e", 0, 0.8757, 0.25], ["F", "8f", 0.0081, 0.3106, 0.0007], ["F", "8f", 0.2354, 0.4617, 0.6028]], "relaxed_in": "r²SCAN", "starting_structure": "a calculated one, made by putting other elements into a structure from the Materials Project or the Crystallography Open Database and relaxing it with the learned potential PET-OMat"}, "ground_state": {"method": "r²SCAN", "program": "our DFT code", "energy_above_hull_meV_per_atom": 16, "magnetic_order": "none"}, "notes_on_the_results": {"notes": ["VASP then ran HSE06 on two of the defect's structures and on the perfect cell, with the atoms held. Those are the states that were stable in r²SCAN or might become so, and the hybrid hasn't tested any other charge. The valence-band top is the perfect cell's highest level, moved by r²SCAN's step from its k-point to the true top, and the gap of 9.5 eV is HSE06's by our DFT code.", "As the Fermi level rises through the gap, the defect's charge goes from 0 to −1. (0/−1) lies 0.98 eV above the valence-band top and 8.51 eV below the conduction-band bottom. No positive state was found to be stable in the gap (but no starting structure put a second hole into the first one's distortion).", "Counting from the valence-band top, the study from r²SCAN's energies, in the same gap, has (0/−1) at 2.49 eV. That study's energy at a charge of 0 isn't plain r²SCAN's, whose self-interaction tends to spread a carrier. The trapped hole's energy is taken from its orbital, as calculated in the same structure without that carrier.", "At a charge of −1, it has 4 F at 1.92 to 2.09 Å, where Sr had 10 F at 2.53 to 2.95 Å (of which 6 F are now 3.29 to 3.81 Å away), and lies 1.2 Å off the site. At a charge of 0, with one unpaired electron and 76% of the atoms' spin on one F, it has 5 F at 1.95 to 2.16 Å, where Sr had 10 F at 2.53 to 2.95 Å (of which 5 F are now 3.16 to 3.76 Å away), and lies 1.1 Å off the site, and one F atom has moved 1.3 Å towards the defect's site.", "With self-interaction taken out, the study in r²SCAN traps a hole 2.49 eV from the valence-band top, at a charge of 0. Methods can differ by half an eV or more on such a carrier, even on one structure.", "HSE06 often makes so wide a gap too narrow, by a few tenths of an eV or, in the widest, by over 2 eV, so levels may lie further from one edge or both than is given, and one just inside the true gap may be missed."]}, "run_times": {"this_property": ["Our DFT code, r²SCAN single point (14 atoms, 48 k-points): 7 s on 4 vCPUs (AMD EPYC).", "Our DFT code, HSE06 single point with band energies (14 atoms, 36 k-points, bands at 3 k-points): 39 s on 16 vCPUs (AMD EPYC).", "Our DFT code, r²SCAN single point with band energies (14 atoms, 108 k-points, bands at 4 k-points): 11 s on 4 vCPUs (AMD EPYC).", "Our DFT code, r²SCAN DFPT Γ-point phonons, permittivity and Born charges with their ground state (14 atoms, 48 k-points, further k-points of its own for the field's response): 29 s on 16 vCPUs (AMD EPYC).", "pydefect, finite-size charge corrections, 25 runs: 2 to 3 s each on 4 vCPUs, summing to 54 s.", "Its runs, timed or not, include those on the perfect crystal, and the semilocal search for the defect's structures."]}}